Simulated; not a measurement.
{"formula": "Ba2SrS3", "space_group": "P-3m1", "property": "infrared spectrum", "method": {"name": "r²SCAN+rVV10, from the harmonic vibrations at Γ and the Born charges, with the response to a field in r²SCAN", "program": "dft", "known_error": "In our tests of r²SCAN on 200 measured infrared and Raman lines of 41 crystals, half of the frequencies were within 1.6% and nine in ten within 7%, soft ones worst, but no intensity was compared with a measurement."}, "notes": ["By symmetry, the optical modes are 2A1g + 2Eg, seen in Raman spectra alone; and 3A2u + 3Eu, seen in infrared spectra alone.", "Only a few kinds of bond are examined in naming a mode's motion, so it may also stretch others.", "The lines are at their harmonic, transverse frequencies. Stability away from Γ wasn't calculated. Intensities are areas, averaged over directions and for a mole of the formula as it's written. A relative one has the largest as 100, and is null where symmetry forbids the line. Brackets give the direction of the field that is absorbed. Only the main shares of the kinetic energy are given.", "The remaining notes are on the crystal's structure and ground state.", "The gap in r²SCAN+rVV10 is typically 20 to 30% too narrow, by our tests."], "values": {"infrared_active_lines": 6, "strongest_line_cm-1": 162, "its_intensity_km_per_mol": 1232, "total_intensity_km_per_mol": 2184, "highest_polar_longitudinal_frequency_cm-1": 269, "lines": [{"frequency_cm-1": 69, "symmetry": "Eg", "relative_intensity": null, "raman_active": true, "kinetic_energy": "Ba 96%"}, {"frequency_cm-1": 81, "symmetry": "Eu (⊥ c)", "relative_intensity": 0, "raman_active": false, "kinetic_energy": "Sr 64%, Ba 27%"}, {"frequency_cm-1": 116, "symmetry": "A1g", "relative_intensity": null, "raman_active": true, "kinetic_energy": "Ba 90%"}, {"frequency_cm-1": 130, "symmetry": "A2u (∥ c)", "relative_intensity": 2, "raman_active": false, "kinetic_energy": "Sr 52%, Ba 29%, S 18%"}, {"frequency_cm-1": 162, "symmetry": "Eu (⊥ c)", "relative_intensity": 100, "raman_active": false, "kinetic_energy": "S 82%", "motion": "stretches Ba–S"}, {"frequency_cm-1": 165, "symmetry": "A2u (∥ c)", "relative_intensity": 58, "raman_active": false, "kinetic_energy": "S 75%, Sr 17%", "motion": "stretches Ba–S"}, {"frequency_cm-1": 175, "symmetry": "Eg", "relative_intensity": null, "raman_active": true, "kinetic_energy": "S 96%"}, {"frequency_cm-1": 176, "symmetry": "Eu (⊥ c)", "relative_intensity": 17, "raman_active": false, "kinetic_energy": "S 89%"}, {"frequency_cm-1": 247, "symmetry": "A1g", "relative_intensity": null, "raman_active": true, "kinetic_energy": "S 90%", "motion": "stretches Ba–S"}, {"frequency_cm-1": 252, "symmetry": "A2u (∥ c)", "relative_intensity": 0, "raman_active": false, "kinetic_energy": "S 86%", "motion": "stretches Ba–S"}]}, "structure": {"cell": {"a": 4.427, "c": 10.878}, "sites": [["Ba", "2d", "1/3", "2/3", 0.3271], ["Sr", "1a", 0, 0, 0], ["S", "1b", 0, 0, 0.5], ["S", "2d", "1/3", "2/3", 0.8457]], "relaxed_in": "r²SCAN+rVV10", "starting_structure": "a calculated one from the Open Quantum Materials Database"}, "ground_state": {"method": "r²SCAN+rVV10", "program": "dft", "energy_above_hull_meV_per_atom": 12, "magnetic_order": "none"}, "notes_on_the_results": {"notes": ["The Born charges, as means over directions and each element's atoms, are 2.56 for Ba, 2.39 for Sr and −2.50 for S."]}, "run_times": {"this_property": ["r²SCAN+rVV10 finite-difference Γ-point phonons with their ground state (6 atoms, 72 k-points): 29 s on 16 vCPUs (Intel Xeon).", "r²SCAN DFPT permittivity and Born charges with their ground state (6 atoms, 72 k-points, further k-points of its own for the field's response): 23 s on 4 vCPUs (AMD EPYC).", "Together these used 9.3 vCPU-minutes."]}}